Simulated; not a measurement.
{"formula": "NpVF6", "space_group": "Fm-3m", "property": "electric field gradients and quadrupole couplings", "method": {"name": "r²SCAN+U (U = 1 eV on Np and 1 eV on V)", "program": "dft", "known_error": "In our tests on 74 crystals, none a known magnet or with a U, 83 quadrupole couplings lay typically 10% from the measured ones, but small ones can be far off, and in four salts with nearly degenerate d orbitals Fe's Mössbauer splittings were mostly 1.6 to 3 times too large."}, "notes": ["The gradients are for atoms at rest. Vzz is the tensor's principal value of largest size.", "Spin–orbit coupling is left out, which can move the gradients at and beside Np. In our tests it moved some heavy elements' by next to nothing, and Bi's in Bi₂Se₃ by over half.", "The gradients are those of the magnetic state, whose order, uneven filling of the orbitals or slight distortion can give a site a gradient or an asymmetry that the structure's symmetry forbids. Where it makes a site's atoms differ, the largest is given.", "The remaining notes are on the crystal's structure and ground state.", "The ground state's moments on neptunium are the spins alone, without the orbital moments that spin–orbit coupling brings. The real moments on neptunium, and their order, may be quite different, or they may vanish.", "In our tests on five chlorides and bromides, the gap in r²SCAN with a U was up to 1.5 eV too narrow. We have tested no fluoride, whose gap may be several eV too narrow.", "With spin–orbit coupling a gap in r²SCAN+U is usually too narrow, so it needn't be nearer the real one than the gap without.", "r²SCAN+U can choose the wrong magnetic order, or give one to a crystal that really has none."], "caution": "The crystal's structure or ground state is in some doubt; see the notes after the results.", "values": {"sites": {"Np": {"Vzz_1e21_V_per_m2": 0.0}, "V": {"Vzz_1e21_V_per_m2": 0.0}, "F": {"Vzz_1e21_V_per_m2": 6.92, "asymmetry": 0.0, "Vzz_axis": "along ⟨100⟩ (along its bonds to Np and V)"}}}, "structure": {"cell": {"a": 8.48}, "sites": [["Np", "4a", 0, 0, 0], ["V", "4b", 0.5, 0.5, 0.5], ["F", "24e", 0.258, 0, 0]], "relaxed_in": "r²SCAN+U (U = 1 eV on Np and 1 eV on V)", "starting_structure": "a calculated one from the Alexandria database"}, "ground_state": {"method": "r²SCAN+U", "program": "dft", "energy_above_hull_meV_per_atom": 137, "magnetic_order": "ferromagnetic"}, "notes_on_the_results": {"notes": ["Among the atoms of F, Vzz lies along 3 different directions.", "By Löwdin's projections, F's p orbital along the axis of Vzz holds 1.79 electrons, and the two across it 1.90 each on average. These counts move charge from anions to cations, so they compare only between sites with like neighbours, and to about 0.03 electron. In our tests an imbalance of under 0.2 electron followed the gradient poorly.", "The remaining notes are on the crystal's structure and ground state.", "The electrons with a U may settle in several states, and this is the lowest that a search found in this cell."]}, "run_times": {"this_property": ["r²SCAN+U single point with electric field gradients (8 atoms, 432 k-points, spin-polarised): 27 s on 4 vCPUs (Intel Xeon).", "r²SCAN+U single point (8 atoms, 432 k-points, spin-polarised): 23 s on 4 vCPUs (Intel Xeon).", "Together these used 3.3 vCPU-minutes."]}}